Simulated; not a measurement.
{"formula": "Mn5Fe(PO4)6", "space_group": "P1", "property": "band gap", "method": {"name": "HSE06, without phonons or spin–orbit coupling", "program": "dft", "known_error": "In our tests on 44 magnetic insulators of 3d metals, HSE06 missed the measured gap, mostly an edge of absorption, by 0.7 eV on average, and was usually too wide."}, "notes": ["The least direct gap is taken within one spin.", "Coordinates of k are in the reciprocal axes of the conventional cell.", "The remaining notes are on the crystal's structure and ground state.", "r²SCAN+U can choose the wrong magnetic order, or give one to a crystal that really has none.", "With a U, an order of the d orbitals can distort a crystal far more than it really does."], "caution": "The crystal's structure or ground state is in some doubt; see the notes after the results.", "structure": {"cell": {"a": 8.411, "b": 8.438, "c": 8.47, "alpha": 60.41, "beta": 60.43, "gamma": 89.81}, "sites": [["Mn", "1a", 0, 0, 0], ["Mn", "1a", 0.0663, 0.352, 0.2981], ["Mn", "1a", 0.1404, 0.7118, 0.5774], ["Mn", "1a", 0.5006, 0.4968, 0.0051], ["Mn", "1a", 0.5728, 0.855, 0.2921], ["Fe", "1a", 0.6354, 0.2101, 0.5825], ["P", "1a", 0.3168, 0.1027, 0.0875], ["P", "1a", 0.3195, 0.8109, 0.7927], ["P", "1a", 0.3201, 0.4025, 0.4921], ["P", "1a", 0.8147, 0.6014, 0.5111], ["P", "1a", 0.8215, 0.8909, 0.7909], ["P", "1a", 0.8266, 0.3206, 0.0731], ["O", "1a", 0.0014, 0.6728, 0.4808], ["O", "1a", 0.0061, 0.4804, 0.852], ["O", "1a", 0.0075, 0.8529, 0.6721], ["O", "1a", 0.1325, 0.0553, 0.1059], ["O", "1a", 0.1364, 0.8414, 0.9285], ["O", "1a", 0.137, 0.2447, 0.6939], ["O", "1a", 0.3103, 0.2713, 0.118], ["O", "1a", 0.3132, 0.6131, 0.9632], ["O", "1a", 0.317, 0.4316, 0.2966], ["O", "1a", 0.3254, 0.7904, 0.6168], ["O", "1a", 0.3246, 0.9357, 0.2773], ["O", "1a", 0.3288, 0.5998, 0.4661], ["O", "1a", 0.4988, 0.15, 0.878], ["O", "1a", 0.5021, 0.9714, 0.6611], ["O", "1a", 0.5039, 0.3708, 0.4734], ["O", "1a", 0.6348, 0.5259, 0.7396], ["O", "1a", 0.637, 0.3555, 0.1064], ["O", "1a", 0.6393, 0.7325, 0.9067], ["O", "1a", 0.7857, 0.7616, 0.3454], ["O", "1a", 0.8044, 0.9013, 0.9757], ["O", "1a", 0.8114, 0.1259, 0.0966], ["O", "1a", 0.8372, 0.0854, 0.613], ["O", "1a", 0.8386, 0.4384, 0.4757], ["O", "1a", 0.844, 0.3024, 0.2527]], "relaxed_in": "r²SCAN+U (U = 1.7 eV on Mn and 2.5 eV on Fe)", "starting_structure": "a calculated one from the Materials Project"}, "values": {"band_gap_eV": 2.01, "gap_type": "indirect", "valence_top_at": "zone-boundary point k = (0, 0.5, 0)", "conduction_bottom_at": "zone-boundary point k = (0, 0, 0.5)", "least_direct_gap_eV": 2.05, "least_direct_gap_at": "Γ", "sizes_of_the_largest_moments_within_atomic_spheres_μB": {"Mn": 4.3, "Fe": 4.04}}, "ground_state": {"method": "r²SCAN+U", "program": "dft", "energy_above_hull_meV_per_atom": 48, "band_gap_eV": 0.76, "magnetic_order": "ferrimagnetic"}, "notes_on_the_results": {"notes": ["Both edges belong to the minority spin.", "The remaining notes are on the crystal's structure and ground state.", "The crystal's relaxation began in space group R3 with 36 atoms in the primitive cell, and didn't keep that symmetry."]}, "run_times": {"this_property": ["HSE06 single point with band energies (36 atoms, 3×3×3 k-mesh, bands at 9 k-points, spin-polarised): 1.8 min on 32 vCPUs (AMD EPYC)."]}}